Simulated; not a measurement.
{"formula": "HfTiInC", "space_group": "P-6m2", "property": "plasma frequency and Fermi velocity", "method": {"name": "r²SCAN", "program": "The DFT code and BoltzTraP2 26.3.1", "known_error": "In our tests on 28 metals, its plasma frequencies missed the measured ones by 13% in the median and were mostly too high, most of all in the magnets Fe and FeSn, at 1.7 and 2.6 times the measured."}, "notes": ["BoltzTraP2 interpolated the bands from 132 irreducible k-points. The sums over the Fermi surface are at 300 K, without spin–orbit coupling. The plasma frequency is Drude's, unscreened. All electrons are taken to have one mean free path λ, which isn't calculated. Correlations that make electrons heavier are left out."], "structure": {"cell": {"a": 3.23, "c": 14.467}, "sites": [["Hf", "2g", 0, 0, 0.3265], ["Ti", "2h", "1/3", "2/3", 0.1656], ["In", "1a", 0, 0, 0], ["In", "1d", "1/3", "2/3", 0.5], ["C", "2i", "2/3", "1/3", 0.2401]], "relaxed_in": "r²SCAN", "starting_structure": "a calculated one from the Open Quantum Materials Database"}, "values": {"plasma_frequency_eV": 3.83, "rms_fermi_velocity_1e5_m_per_s": 5.99, "resistivity_times_mean_free_path_1e-16_ohm_m2": 20.6, "lowest_plasma_frequency_eV": 1.78, "highest_plasma_frequency_eV": 4.52, "resistivity_times_mean_free_path_along_best_axis_1e-16_ohm_m2": 15.0, "resistivity_times_mean_free_path_along_worst_axis_1e-16_ohm_m2": 81.8}, "ground_state": {"method": "r²SCAN", "program": "dft", "energy_above_hull_meV_per_atom": 24, "magnetic_order": "none"}, "notes_on_the_results": {"notes": ["The plasma frequency is 4.52 eV in the ab plane and 1.78 along c, with a root mean square of 3.83. On their own k-mesh, these sums have 0.26 states per eV and atom at the Fermi level.", "The resistivity times λ is 15.0 × 10⁻¹⁶ Ω m² in the ab plane and 81.8 along c, with a harmonic mean of 20.6."]}, "run_times": {"this_property": ["r²SCAN single point with band energies, 2 runs (8 atoms, 432 k-points): 24 s (bands at 72 k-points) and 32 s (bands at 132 k-points) on 4 vCPUs (Intel Xeon).", "r²SCAN single point with band energies (8 atoms, 432 k-points, bands at 320 k-points): 18 s on 16 vCPUs (Intel Xeon).", "BoltzTraP2, band interpolation and Boltzmann transport, 2 runs (8 atoms, 5 bands): 7 s (72 irreducible k-points) and 8 s (132 irreducible k-points) on 4 vCPUs (Intel Xeon).", "Together these used 9.5 vCPU-minutes."]}}